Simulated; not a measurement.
{"formula": "GaSb", "space_group": "F-43m", "property": "the thermal expansion, the Grüneisen parameter, and the volume and bulk modulus when warm", "method": {"name": "quasi-harmonic phonons, starting from the crystal as relaxed in r²SCAN+rVV10", "program": "The DFT code; the learned potential PET-OMAD; the learned potential PET-MAD; the learned potential PET-OMat", "settings": {"functional": "PBEsol", "axes": false}, "run_in": "PBEsol", "by_quantity": ["bulk modulus: PBEsol, Reuss's bound at 300 K, on the crystal relaxed again in that", "Grüneisen parameter, linear thermal expansion: PBEsol, quasi-harmonic to first order, at 300 K, on the crystal relaxed again in that", "heat capacity: PBEsol, quasi-harmonic to first order, at constant pressure, with the electrons' part, if any, at 300 K, on the crystal relaxed again in that", "mean linear thermal expansion: PBEsol, quasi-harmonic to first order, on the crystal relaxed again in that"], "in_general": "Phonons at a few wavevectors are calculated with the crystal pulled and pushed, after relaxing it in the chosen functional. Grüneisen's relation gives the expansion, at the volume of 0 K. Further anharmonicity and magnetic disorder are left out. For 50 simple crystals at 300 K, PBEsol and r²SCAN were typically 5–10% off measurement, and one time in ten a quarter off (Adachi, 2009; Corruccini and Gniewek, 1961; others). The DFT code gives the forces and stresses. Our own scripts take the compliance and the phonons by finite differences, and sum over the modes. Learned potentials, on structures that they relaxed, usually guide the choice of wavevectors and swelling.", "caveats": ["Learned potentials only chose its wavevectors and screened its stability.", "This first-order formula was chosen here over the full quasi-harmonic one because it matched measured expansions better, and this crystal may have been among those compared."]}, "structure": {"cell": {"a": 6.104}, "sites": [["Ga", "4a", 0, 0, 0], ["Sb", "4c", 0.25, 0.25, 0.25]], "relaxed_in": "r²SCAN+rVV10", "starting_structure": "a calculated one from the Materials Project"}, "values": {"mean_linear_thermal_expansion_at_300_K_by_PBEsol_in_10⁻⁶/K": 6.7, "mean_linear_thermal_expansion_from_300_to_1000_K_by_PBEsol_in_10⁻⁶/K": 7.2, "mean_Grüneisen_parameter_at_300_K_by_PBEsol": 0.74, "thermal_pressure_coefficient_at_300_K_by_PBEsol_in_MPa/K": 1.03, "Reuss_bulk_modulus_at_300_K_by_PBEsol_in_GPa": "50.1 (and 51.6 at 0 K without vibrations)", "heat_capacity_at_constant_pressure_at_300_K_by_PBEsol_in_J/(K·mol_of_atoms)": 23.9, "volume_at_300_K_with_vibrations_by_PBEsol_in_Å³_per_atom": "28.73 (and 28.53 without them)", "mean_linear_thermal_expansion_at_300_K_in_the_full_quasi-harmonic_approximation_by_PBEsol_in_10⁻⁶/K": 7.0, "share_of_the_positive_part_of_the_expansion_at_300_K_that_modes_with_a_negative_Grüneisen_parameter_cancel_by_PBEsol_in_%": 20}, "notes_on_the_results": {"notes": ["Thermal expansion, quasi-harmonic to first order, in the DFT code with PBEsol, after relaxing the crystal again in that method, to 28.53 Å³ per atom. There it has lost its gap, so these are the phonons of another electronic state. The phonons are frozen waves at 6 special wavevectors, in supercells of up to 12 atoms, with the crystal pulled and pushed by up to 0.8%. The wavevectors were chosen by the learned potentials PET-OMAD and PET-MAD, which give 6.2 and 7.8 × 10⁻⁶/K for the mean coefficient, on structures that the potentials relaxed and DFT didn't. In our tests such a set typically missed a denser one's mean coefficient by 1%, and one time in ten by 4%.", "At 300 K the mean linear coefficient is 6.7 × 10⁻⁶/K. The mean coefficient is 3.5 at 100 K, 6.1 at 200 K, 7.0 at 400 K, 7.1 at 500 K, 7.3 at 700 K, 7.4 at 1000 K and 7.4 at 1300 K, and averages 7.2 from 300 to 1000 K. The modes and the stiffness are kept as at 0 K, so a real crystal's coefficient usually rises further when hot.", "At 300 K the coefficient is the mean Grüneisen parameter, 0.74, times the heat capacity, 1.38 J/(K cm³), over three times the bulk modulus, 50.9 GPa by Reuss's bound, all at the volume that zero-point motion gives at 0 K. The first two multiply to the thermal pressure coefficient, by which the pressure rises at fixed volume: 1.03 MPa/K. The full quasi-harmonic approximation, which lets the crystal soften as it swells and here, as a simplification, takes each frequency as a straight line in the strain, gives 7.0 × 10⁻⁶/K, which is no surer.", "The lowest third of the modes, at 57 cm⁻¹ on average and with 60% of their kinetic energy on Sb, have a Grüneisen parameter of −0.46, and add −1.4 × 10⁻⁶/K to the mean coefficient. For the middle third (158 cm⁻¹, 52% on Sb) those are 1.27 and 3.8, and for the highest (210 cm⁻¹, 62% on Ga) 1.49 and 4.3. In our test, a finer set of wavevectors typically moved such a parameter by under 0.1, but by up to 0.4, and a frequency by up to 6%. Modes with a negative Grüneisen parameter cancel 20% of what the rest adds.", "Zero-point motion changes the static crystal's volume by +0.34%, and warming to 300 K by a further +0.37%, which makes 28.73 Å³ per atom. That takes the bulk modulus from the static crystal's 51.6 GPa to 50.1. The heat capacity at 300 K is 23.8 J/(K·mol of atoms) at constant volume, and 23.9 at constant pressure.", "The calculated modes' frequencies follow, in cm⁻¹ at the volume of 0 K, with each one's Grüneisen parameter under an even pressure in brackets. At q = (1/6, 1/6, 1/6), which stands for 7.4% of the zone: 2 × 29 (−0.14), 66 (1.30), 2 × 215 (1.37), 221 (1.28). At L, which stands for 3.7% of the zone: 2 × 42 (−1.77), 149 (0.95), 195 (1.46), 2 × 212 (1.50). At q = (1/2, 1/6, 1/6), which stands for 22.2% of the zone: 47 (−0.73), 58 (0.13), 104 (1.19), 204 (1.49), 207 (1.52), 216 (1.25). At q = (1/2, 1/2, 1/6), which stands for 22.2% of the zone: 50 (−0.79), 66 (0.03), 126 (1.05), 191 (1.48), 208 (1.51), 214 (1.47). At q = (5/6, 1/6, 1/6), which stands for 22.2% of the zone: 53 (−1.63), 68 (−0.44), 139 (1.32), 193 (1.31), 203 (1.68), 208 (1.55). At q = (5/6, 1/2, 1/6), which stands for 22.2% of the zone: 64 (−0.41), 76 (−0.08), 133 (1.24), 180 (1.37), 205 (1.66), 210 (1.60). Here q is in the reciprocal axes of the conventional cell.", "In DFT the crystal is stable at the wavevectors that were calculated, near the volume that zero-point motion gives it, and hasn't been tested elsewhere. The electrons are smeared by 0.25 eV, which can hide an instability that comes from states near the Fermi level. The crystal is stable throughout the zone in the learned potentials PET-OMAD, PET-MAD and PET-OMat, on structures that the potentials relaxed and DFT didn't. Left out are defects, melting and other changes of phase, and any anharmonicity beyond the modes' shift with strain."], "on_the_method": {"caveats": ["The wavevectors were chosen by the learned potentials PET-OMAD and PET-MAD, which give 6.2 and 7.8 × 10⁻⁶/K for the mean coefficient, on structures that the potentials relaxed and DFT didn't. In our tests such a set typically missed a denser one's mean coefficient by 1%, and one time in ten by 4%.", "For the middle third (158 cm⁻¹, 52% on Sb) those are 1.27 and 3.8, and for the highest (210 cm⁻¹, 62% on Ga) 1.49 and 4.3. In our test, a finer set of wavevectors typically moved such a parameter by under 0.1, but by up to 0.4, and a frequency by up to 6%."]}}, "run_times": {"this_calculation": ["PBEsol single point, 45 runs: from 3 s (2 atoms, 16×16×16 k-mesh) to 3.2 min (12 atoms, 100 k-points) on 4 vCPUs (Intel Xeon), summing to 48 min.", "PBEsol relaxation, 2 runs (2 atoms): 10 s (15×15×15 k-mesh, 2 steps) and 28 s (12×12×12 k-mesh, 4 steps) on 4 vCPUs (Intel Xeon).", "The learned potential PET-OMAD, relaxation, and quasi-harmonic phonons in supercells (2-atom unit cell): 25 s on 4 vCPUs (AMD EPYC).", "The learned potential PET-MAD, relaxation, and quasi-harmonic phonons in supercells (2-atom unit cell): 34 s on 4 vCPUs (AMD EPYC).", "The learned potential PET-OMat, relaxation, and quasi-harmonic phonons in supercells (2-atom unit cell): 25 s on 4 vCPUs (AMD EPYC).", "Together these used 3.4 vCPU-hours."]}}